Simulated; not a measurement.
{"material": "amorphous Ta₆₀Ba₄₀ oxide", "family": "optical oxide films and glasses", "design": {"base": "Ta", "second": "Ba", "second_percent": 40, "third": null, "third_percent": 0, "fourth": null, "fourth_percent": 0}, "nominal_atomic_percent": {"Ba": 13.79, "O": 65.52, "Ta": 20.69}, "method": "One cell of this glass, which learned potentials quenched from the melt and DFT then relaxed. One cell's values scatter about the glass's. Springs kept the hot anions from pairing. So fast a quench leaves more disorder than a real glass has, and the composition may really crystallise or unmix. VASP then calculated the cells in r²SCAN+rVV10 at one k-point, without spin. A cell counts as relaxed if no force is over 0.15 eV/Å. A learned potential proposes how the ions follow a strain or a field, and directions in which it slides are pinned. That can leave one cell's modulus a fifth too high. The moduli are Voigt's averages, an upper bound. Neighbours are counted within 1.32 times the cation's usual distance to its three nearest anions, and their means are over the cations. The mean bond length averages each kind of bond's median. The formation energy is from the elements' crystals and molecules, whose runs had their own cutoff and k-meshes, with no correction. The electrons' responses are plain r²SCAN's. The spectrum is of independent electrons on a finer mesh, with the empty bands raised by HSE06's shift. Tauc's line is fitted where α is 30,000 to 200,000 per cm, and no gap is given where it ends well below the cells' lowest transitions. The index is at 633 nm, from ε∞ in a finite field, with that spectrum's dispersion.", "check_against_measurements": {"summary": "Against measurements on dense films and bulk glasses of oxides and oxynitrides, this method's mean error, and its root-mean-square error in a change, were: density 1% low and 5% (45 cases); Young's modulus 18% low and 21% (29 cases); index 1% high and 3% (34 cases); dielectric constant κ 3% low and 37% (76 cases); Tauc gap 13% low and 23% (31 cases, and 1 with no value). Over amorphous materials of all sorts, they were 1% high and 2% for 50 bond lengths, and 1% high and 13% for 53 coordination numbers. No formation energy or thermal conductivity was compared.", "properties": {"density": {"bar": "met", "least_change_taken_as_resolved": "12%"}, "Young's modulus": {"bar": "missed, with an error in a change of 21% (23% among films), against a bar of 11% and 64% for predicting no change", "least_change_taken_as_resolved": "26%"}, "refractive index": {"bar": "missed, with an error in a change of 4.1% among films, against a bar of 3.5% and 19% for predicting no change", "least_change_taken_as_resolved": "7%"}, "dielectric constant κ": {"bar": "missed, with an error in a change of 37% (45% among films), against a bar of 15% and 90% for predicting no change", "least_change_taken_as_resolved": "57%"}, "Tauc gap": {"bar": "missed, with an error in a change of 23%, against a bar of 9% and 39% for predicting no change", "least_change_taken_as_resolved": "26%"}, "mean bond length": {"bar": "missed, with an error in a change of 2.7% among films, against a bar of 2% and 22% for predicting no change", "least_change_taken_as_resolved": "4%"}, "mean coordination number": {"bar": "missed, with an error in a change of 13% (15% among films), against a bar of 10% and 69% for predicting no change", "least_change_taken_as_resolved": "17%"}}}, "atoms_in_the_cell": {"Ba": 13, "O": 63, "Ta": 20}, "density_g_per_cm3": 6.763, "youngs_modulus_gpa": 56.06, "mean_coordination": 6.333, "mean_bond_length_angstrom": 2.358, "formation_energy_ev_per_atom": -3.208, "static_dielectric_constant": 13.73, "refractive_index": 1.911, "tauc_gap_ev": 5.054, "bulk_modulus_gpa": 56.721, "shear_modulus_gpa": 20.992, "electronic_dielectric_constant": 3.538, "hse06_gap_between_levels_at_gamma_ev": 4.605, "failures": [], "structure_from_the_learned_potential": {"cubic_cell_side_angstrom": 11.689, "positions_angstrom": {"Ba": [[10.294, 8.852, 3.329], [7.215, 8.458, 9.493], [10.611, 3.605, 10.982], [4.461, 6.551, 6.685], [5.169, 6.842, 1.411], [3.169, 3.93, 10.28], [6.6, 1.965, 5.254], [11.385, 0.879, 4.277], [0.753, 5.363, 7.292], [6.742, 1.4, 9.357], [4.001, 9.724, 3.778], [3.702, 10.903, 8.915], [9.658, 4.832, 3.128]], "O": [[7.088, 6.266, 10.979], [7.617, 6.426, 2.818], [1.722, 2.419, 5.681], [6.005, 10.788, 10.772], [11.51, 6.574, 3.767], [4.077, 3.55, 2.869], [6.252, 1.586, 0.297], [5.68, 9.478, 1.666], [10.366, 11.317, 9.291], [8.755, 1.349, 7.76], [0.623, 1.23, 1.274], [1.289, 4.265, 3.123], [6.552, 5.526, 5.47], [4.201, 2.701, 5.291], [7.746, 3.627, 6.886], [10.371, 8.053, 10.275], [1.855, 7.398, 5.428], [5.587, 4.249, 0.686], [9.819, 9.382, 7.986], [9.398, 1.184, 0.051], [1.058, 10.73, 8.67], [0.222, 1.337, 10.485], [0.662, 5.676, 10.556], [0.512, 8.166, 1.101], [7.073, 6.383, 8.102], [5.958, 11.09, 5.016], [11.235, 2.777, 8.359], [2.011, 10.487, 2.099], [3.379, 2.213, 0.577], [8.774, 6.719, 5.478], [8.191, 3.569, 0.675], [2.464, 11.312, 11.447], [8.474, 3.783, 9.687], [3.274, 3.974, 7.724], [6.6, 2.363, 2.715], [10.154, 2.905, 5.591], [7.486, 10.708, 7.585], [5.231, 7.472, 4.036], [2.654, 4.996, 5.079], [9.818, 5.018, 7.448], [2.31, 1.48, 3.21], [7.629, 11.583, 1.691], [10.557, 11.051, 1.937], [4.467, 0.3, 1.878], [1.341, 8.486, 10.26], [4.733, 1.319, 7.606], [9.374, 2.129, 2.809], [10.341, 5.937, 0.756], [11.664, 10.291, 11.214], [2.64, 7.026, 2.632], [4.5, 8.383, 9.171], [5.722, 3.762, 9.821], [3.732, 6.169, 11.061], [2.095, 1.436, 8.291], [7.81, 8.975, 4.147], [6.429, 8.427, 6.288], [0.413, 8.344, 7.785], [11.101, 0.413, 6.955], [3.335, 8.697, 0.114], [0.401, 9.931, 5.027], [9.085, 10.885, 5.559], [2.588, 6.491, 8.523], [2.989, 9.79, 6.516]], "Ta": [[8.131, 1.811, 1.517], [7.223, 9.99, 5.704], [5.967, 11.108, 0.918], [10.982, 0.194, 0.375], [2.634, 3.236, 4.119], [3.101, 7.49, 9.979], [5.109, 2.699, 1.503], [9.606, 3.072, 7.294], [11.434, 6.993, 11.463], [1.62, 6.124, 3.793], [1.764, 9.558, 0.428], [11.335, 9.474, 9.246], [1.363, 8.996, 6.267], [2.513, 0.706, 1.429], [7.112, 4.451, 10.831], [0.312, 0.913, 8.667], [7.999, 5.571, 6.799], [3.293, 2.343, 6.959], [9.405, 11.202, 7.428], [7.031, 7.159, 4.379]]}}, "structure_relaxed_by_dft": {"cubic_cell_side_angstrom": 11.633, "positions_angstrom": {"Ba": [[10.295, 8.88, 3.418], [7.235, 8.384, 9.398], [10.467, 3.616, 10.799], [4.472, 6.473, 6.792], [5.155, 6.828, 1.512], [2.979, 3.973, 10.265], [6.479, 1.836, 5.231], [11.411, 0.87, 4.093], [0.741, 5.445, 7.269], [6.695, 1.559, 9.305], [3.867, 9.585, 3.795], [3.826, 10.817, 8.841], [9.708, 4.75, 3.125]], "O": [[6.975, 6.368, 11.042], [7.541, 6.208, 2.905], [1.723, 2.401, 5.636], [5.946, 10.749, 10.691], [11.439, 6.616, 3.803], [4.067, 3.62, 2.877], [6.18, 1.594, 0.287], [5.603, 9.466, 1.694], [10.421, 11.246, 9.092], [8.719, 1.326, 7.81], [0.568, 1.296, 1.197], [1.324, 4.413, 3.119], [6.536, 5.363, 5.593], [4.181, 2.786, 5.273], [7.893, 3.396, 6.708], [10.275, 7.983, 10.217], [1.79, 7.5, 5.523], [5.589, 4.272, 0.761], [9.669, 9.299, 7.942], [9.308, 1.166, 11.573], [0.968, 10.518, 8.135], [0.228, 1.321, 10.326], [0.624, 5.627, 10.527], [0.476, 8.168, 1.097], [7.132, 6.154, 8.208], [5.888, 10.893, 4.95], [11.372, 2.788, 8.238], [1.936, 10.521, 2.072], [3.341, 2.274, 0.569], [8.769, 6.551, 5.582], [8.115, 3.563, 0.653], [2.411, 11.317, 11.352], [8.292, 3.844, 9.681], [3.221, 3.926, 7.731], [6.581, 2.328, 2.71], [10.253, 2.942, 5.269], [7.415, 10.727, 7.51], [5.235, 7.371, 4.173], [2.623, 5.061, 5.13], [9.872, 4.743, 7.435], [2.258, 1.596, 3.147], [7.587, 11.515, 1.634], [10.542, 10.934, 1.803], [4.409, 0.358, 1.869], [1.342, 8.457, 10.19], [4.778, 1.315, 7.492], [9.416, 2.072, 2.678], [10.23, 5.921, 0.755], [11.617, 10.262, 11.012], [2.648, 7.232, 2.754], [4.543, 8.277, 9.161], [5.556, 3.858, 9.824], [3.667, 6.141, 11.163], [2.165, 1.258, 8.209], [7.814, 8.774, 4.184], [6.495, 8.313, 6.432], [0.327, 8.114, 7.773], [10.874, 0.737, 6.813], [3.309, 8.727, 0.119], [0.476, 10.032, 5.118], [9.044, 10.764, 5.499], [2.602, 6.401, 8.61], [3.123, 9.718, 6.524]], "Ta": [[8.082, 1.809, 1.466], [7.187, 9.847, 5.669], [5.901, 11.074, 0.895], [10.915, 0.22, 0.275], [2.609, 3.321, 4.106], [3.123, 7.46, 10.025], [5.066, 2.706, 1.527], [9.779, 2.822, 7.013], [11.352, 6.962, 11.428], [1.626, 6.267, 3.888], [1.708, 9.563, 0.397], [11.249, 9.329, 9.125], [1.375, 9.15, 6.446], [2.471, 0.759, 1.396], [6.966, 4.546, 10.826], [0.328, 0.923, 8.51], [8.043, 5.347, 6.874], [3.28, 2.321, 6.917], [9.305, 11.146, 7.366], [7.025, 6.955, 4.481]]}}, "run_times": ["melt and quench on the learned potential PET-MAD-S 1.6 (with VASP's single points, to correct its pressure), 6 runs (96 to 98 atoms): 9,289 to 18,858 s each on 4 vCPUs (AMD EPYC, Intel Xeon).", "r²SCAN+rVV10 relaxation in VASP, 6 runs (96 to 98 atoms): 705 to 4,515 s each on 16 vCPUs (AMD EPYC).", "r²SCAN response to a field in VASP, 4 runs (96 to 98 atoms): 1,177 to 3,070 s each on 16 vCPUs (AMD EPYC, Intel Xeon).", "r²SCAN+rVV10 force constants in VASP, 4 runs (96 to 98 atoms): 784 to 995 s each on 16 vCPUs (AMD EPYC, Intel Xeon).", "r²SCAN+rVV10 elastic constants in VASP, 6 runs (96 to 98 atoms): 1,180 to 2,281 s each on 16 vCPUs (AMD EPYC, Intel Xeon).", "HSE06 levels in VASP, 4 runs (96 to 98 atoms): 273 to 617 s each on 16 vCPUs (AMD EPYC, Intel Xeon).", "r²SCAN optical spectrum in VASP, 4 runs (96 to 98 atoms): 810 to 1,081 s each on 16 vCPUs (AMD EPYC)."]}